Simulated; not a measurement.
{"step": "Rh(acac)2* + H* → Rh(acac)* + Hacac*", "abbreviations": {"Hacac": "acetylacetone (enol), C5H8O2", "acac": "acetylacetonate, C5H7O2"}, "face": "Rh(111)", "about": "Part of a network of reactions for the thermal atomic layer deposition of Rh on itself. The slab was cut from the crystal at rev-vdW-DF2's lattice (a = 3.811 Å), and is 6.6 Å thick, with its lowest 50% of atoms held. In rev-vdW-DF2's tests of this slab with Cl, CO and an adatom, a finer k-mesh than the energies' moved an energy of adsorption by up to 0.01 eV (0.6%), a wider cell (where the site was the same) by 0.04 eV (2.1%), and more held layers by 0.06 eV (3.0%), where the percentages are of those energies' mean size. The clean slab has no moment in rev-vdW-DF2, but r²SCAN+rVV10 has a magnetic state that is 3 meV an atom lower, which isn't used.", "method": "Plane-wave PAW DFT in our DFT code. rev-vdW-DF2 made the structures and vibrations, from starts that learned potentials proposed, and r²SCAN+rVV10, optB88-vdW and RPBE are single points on those structures. optB88-vdW is close kin to rev-vdW-DF2, so their agreement shows little, and RPBE has no dispersion, so it binds large fragments too weakly. A star marks what is adsorbed. Each fragment is alone in its cell on a clean face, where a film that grows is crowded and rough. Energies are electronic, with no zero-point energy unless they say so. The slab is Rh100, with its lowest 50 atoms held, in a cell of 1.57 nm² by 25 Å, with a dipole correction. Its k-mesh is 2×2 shifted for structures and 3×3 for energies, which are extrapolated from a Gaussian smearing of 0.2 eV. Each energy had a search for lower electronic states. rev-vdW-DF2's also tested for a magnet, and the other methods have spin only where it found one. Wavenumbers are with the slab held still, so by the reduced mass the stretch of a bond to one of its atoms is too low, by up to about half where that atom is much the lighter. Reactants and products are each at their lowest found, and apart, from runs that aren't among those timed here. Atoms count as bonded within 1.22 times the sum of their covalent radii plus 0.1 Å, and hollows of different stacking aren't told apart.", "search": "The learned potential PET-MAD began 64 scans, and refined the lowest. Another learned potential climbed from 32 copies of the lowest tops. DFT tried 2 of the lowest paths, and a lower one may exist. Moves between sites and conformers are taken to be faster than the step. One calculator jumped between all these structures, which is the likely cause of any warning on its trajectory's energy.", "known_errors": ["Against 15 barriers of small molecules on Ru, Rh, Ir and NiAl, derived from measurements (three are those of functionals that match molecular beams, one of them RPBE), the mean absolute error was 0.41 eV (46% of the mean size) in rev-vdW-DF2, 0.50 (55%) in r²SCAN+rVV10, 0.35 (39%) in optB88-vdW and 0.16 (18%) in RPBE. On average rev-vdW-DF2 put the 7 from the gas 0.56 eV (77%) too low, the 5 splittings on the surface 0.29 eV (31%) too low and the 3 recombinations 0.28 eV (22%) too high. In rev-vdW-DF2, 29 differences between them of over 0.2 eV (0.87 on average) were 58% off, and 86% had the right sign. So rev-vdW-DF2 missed our pass mark (0.2 eV and 25%, with differences under 50% off and 85% right in sign). RPBE met it. Trends between faces are barely tested. No measured case had a halogen, a precursor or a large ligand, or was on Mo or a silicide.", "In all 26 whole reactions that were checked against tabulated enthalpies (of metal halides, carbonyls and RuO₄), all four methods put the way from the gaseous precursor to the film too far uphill, by a mean 1.6 to 1.9 eV a molecule (47% to 57% of the mean size). Their spread doesn't show this error, and how it's shared among the steps is unknown.", "A random 162 steps were searched again on PET-MAD alone, about three times as hard and from another seed. In rev-vdW-DF2 its top was over 0.1 eV lower (about 14% of a typical barrier) in 24, and that much higher in 11. Only 10 of the lower ones were converged saddles that lead to the products, and those were at most 0.5 eV lower.", "As a test of the program alone, VASP made r²SCAN+rVV10 single points on the same structures for 1099 steps of smaller fragments without spin. Its barriers differed from our DFT code's by a mean 0.004 eV (0.6% of their mean size), and by at most 0.03."], "outcome": "On the lowest proposed path DFT couldn't converge this step's saddle, so the barrier is only an estimate, which may be too high or too low. The top is no stationary point: DFT relaxed it with its reacting coordinates held where PET-MAD's path was highest, and with springs on any other bond within the adsorbate that was about to part. ", "reaction_energy_eV": {"rev-vdW-DF2": 0.91, "r²SCAN+rVV10": 1.15, "optB88-vdW": 0.89, "RPBE": 0.31, "range": "0.84 eV, 103% of their mean size (0.26 eV without RPBE)", "signs": "agree"}, "in_rev-vdW-DF2": {"apart": {"Rh(acac)2*": "Rh to 2 Rh; C to 1 Rh (×5); O to 1 Rh (×3)", "H*": "H to 3 Rh", "Rh(acac)*": "Rh to 3 Rh; C to 1 Rh", "Hacac*": "C to 1 Rh (×3); O to 1 Rh (×2)"}, "at_the_top": {"bonds_to_the_slab_Å": {"Rh1–Rh(s)": [2.5, 2.56, 2.64], "C8–Rh(s)": [2.24], "C20–Rh(s)": [2.15], "O21–Rh(s)": [2.12], "C22–Rh(s)": [2.2], "C24–Rh(s)": [2.18]}, "own_bonds_Å": {"C2–C6": 1.51, "Rh1–O7": 2.11, "C6–O7": 1.26, "C6–C8": 1.46, "C8–C10": 1.46, "C10–C11": 1.5, "Rh1–O15": 2.08, "C10–O15": 1.26, "C16–C20": 1.51, "C20–O21": 1.37, "C20–C22": 1.48, "C22–C24": 1.43, "C24–C25": 1.51, "C24–O29": 1.39}, "bader_charge_e": -0.2, "bader_charges_e": {"Rh1": 0.59, "C2": 0.0, "C6": 0.81, "O7": -1.06, "C8": -0.12, "C10": 0.8, "C11": 0.0, "O15": -1.05, "C16": 0.03, "C20": 0.51, "O21": -0.98, "C22": -0.08, "C24": 0.46, "C25": 0.02, "O29": -1.07}, "work_function_eV": {"clean": 5.42, "with_it": 4.27}, "d_band_centre_of_the_bonded_atoms_when_clean_eV": -1.77, "largest_move_of_a_slab_atom_Å": 0.24, "wavenumbers_cm-1": "11 48 63 70 73 81 89 100 114 133 139 144 154 157 168 189 193 204 213 214 231 241 264 270 274 294 346 385 412 423 426 472 490 539 549 584 599 650 779 811 840 879 888 929 930 973 979 983 989 994 999 1002 1073 1099 1150 1177 1197 1200 1300 1325 1332 1337 1344 1348 1393 1396 1397 1404 1410 1416 1416 1418 1449 1464 1498 2884 2904 2920 2920 2942 2974 2979 2984 2985 2995 3006 3013 3034 3043 3639"}}, "notes": ["Whatever has over nine atoms other than H is in a wider cell than the rest. Each energy is taken against its own cell's clean slab."], "run_times": ["a search for a fragment's poses with the learned potential PET-MAD (129 atoms): 599 s on 16 vCPUs (AMD EPYC).", "a search for a step's saddles with the learned potential PET-MAD (130 atoms): 4,739 s on 16 vCPUs (AMD EPYC).", "rev-vdW-DF2 search for a saddle and its ends in our DFT code, with the learned potential PET-MAD choosing the steps (130 atoms): 1,920 s on 16 vCPUs (AMD EPYC).", "rev-vdW-DF2 relaxation of a slab in our DFT code (100 atoms): 59 s on 16 vCPUs (AMD EPYC).", "rev-vdW-DF2 single point on a slab in our DFT code, with a search for lower electronic states, 3 runs (100 to 130 atoms): 37 to 1,239 s each on 16 vCPUs (AMD EPYC).", "r²SCAN+rVV10 single point on a slab in our DFT code, with a search for lower electronic states, 2 runs (100 to 130 atoms): 352 to 388 s each on 16 vCPUs (AMD EPYC).", "optB88-vdW single point on a slab in our DFT code, with a search for lower electronic states, 2 runs (100 to 130 atoms): 75 to 122 s each on 16 vCPUs (AMD EPYC).", "RPBE single point on a slab in our DFT code, with a search for lower electronic states, 2 runs (100 to 130 atoms): 57 to 86 s each on 16 vCPUs (AMD EPYC).", "searches for saddles and their ends with a learned potential, and not DFT (130 atoms): 29 s on one shared H100.", "rev-vdW-DF2 force constants of an adsorbate by finite differences in our DFT code, 5 runs (130 atoms): 1,134 to 1,402 s each on 16 vCPUs (AMD EPYC)."]}